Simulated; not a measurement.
{"formula": "Mg2WIr5B2", "space_group": "P4/mbm", "property": "relaxed structure and formation energy", "method": {"name": "r²SCAN", "program": "our DFT code", "known_error": "On alloys and other crystals with few anions or none in our tests, it missed measured formation enthalpies by 0.05 eV per atom and volumes by 1.5% on average. Its competing phases and elements may have used any of our builds. Put on one zero, their energies agreed within 0.13 meV per atom in nine of ten, but about one magnetic run in fifty ended in another state."}, "notes": ["A learned potential took the relaxation's first steps, and DFT finished it. No distortion of lower symmetry was looked for, except any that an order of spins or orbitals brings, so the crystal may be unstable against one.", "The values with spin–orbit coupling rest on a further run, with no atom moved. All the others leave it out. In our tests on six compounds, our DFT code and VASP differed by 0.01 eV per atom on average in the coupling's effect on the formation energy.", "The hull is built from a list of measured and predicted phases of these elements, in the same method. Most of those were relaxed by a learned potential and then loosely by DFT, which in a few left the potential's cell as it was.", "In our tests the cohesive energies of 22 transition metals missed by 0.4 eV per atom on average, and a compound carries its elements' errors in proportion.", "The states at the Fermi level are averaged over about 0.1 eV.", "A label such as Ir1 counts that element's sites, in the structure's order.", "Our list of phases has no other structure of this formula, so none was compared."], "values": {"formation_energy_eV_per_atom": -0.459, "energy_above_hull_meV_per_atom": 26, "cohesive_energy_eV_per_atom": 6.4, "band_gap_eV": 0.0, "states_at_fermi_level_per_eV_per_atom": 0.18, "unenhanced_sommerfeld_coefficient_mJ_per_K2_per_mol_of_atoms": 0.41, "density_g_per_cm3": 15.06, "volume_Å3_per_atom": 13.4, "magnetic_order": "none", "formation_energy_with_spin_orbit_eV_per_atom": -0.442, "band_gap_with_spin_orbit_eV": 0.0, "states_at_fermi_level_with_spin_orbit_per_eV_per_atom": 0.18, "dimensions_of_bonding": 3, "is_polar": false, "nearest_neighbours_Å": {"Ir–B": 2.15, "W–Ir": 2.66, "Mg–B": 2.73}, "neighbours": {"Mg": "3 B (1 at 2.73 and 2 at 2.92 Å), 10 Ir (2 at 2.82, 4 at 2.84 and 4 at 2.97 Å) and 2 Mg at 2.90 Å", "W": "8 Ir at 2.66 Å and 2 W at 2.90 Å", "Ir1": "4 B at 2.19 Å, 6 Ir (4 at 2.77 and 2 at 2.90 Å) and 4 Mg at 2.82 Å", "Ir2": "2 B at 2.15 Å (85° apart), 2 W at 2.66 Å, 4 Ir (1 at 2.77, 1 at 2.82 and 2 at 2.90 Å) and 4 Mg (2 at 2.84 and 2 at 2.97 Å)", "B": "6 Ir (4 at 2.15 and 2 at 2.19 Å) and 3 Mg (1 at 2.73 and 2 at 2.92 Å)"}, "shortest_distances_of_other_pairs_Å": {"Mg–W": 3.54}, "lowest_mixture_of_other_formulas": [{"formula": "Mg10Ir19B16", "space_group": "I-43m", "share_of_atoms": 0.321, "formation_energy_eV_per_atom": -0.521, "structure_is_from": "the Materials Project"}, {"formula": "WIr2", "space_group": "Pnma", "share_of_atoms": 0.3, "formation_energy_eV_per_atom": -0.367, "structure_is_from": "Alexandria"}, {"formula": "Mg2Ir2B", "space_group": "Immm", "share_of_atoms": 0.214, "formation_energy_eV_per_atom": -0.568, "structure_is_by_analogy": true}, {"formula": "Mg6Ir11B6", "space_group": "Pmmm", "share_of_atoms": 0.164, "formation_energy_eV_per_atom": -0.522, "structure_is_by_analogy": true}], "energy_above_that_mixture_meV_per_atom": 26}, "structure": {"cell": {"a": 9.613, "c": 2.899}, "sites": [["Mg", "4g", 0.1778, 0.6778, 0], ["W", "2a", 0, 0, 0], ["Ir", "2c", 0, 0.5, 0.5], ["Ir", "8j", 0.0715, 0.2209, 0.5], ["B", "4g", 0.379, 0.879, 0]], "relaxed_in": "r²SCAN", "before_relaxation": {"source": "a calculated one from the Alexandria database", "space_group": "P4/mbm", "cell": {"a": 9.717, "c": 2.906}, "sites": [["Mg", "4g", 0.1779, 0.6779, 0], ["W", "2a", 0, 0, 0], ["Ir", "2c", 0, 0.5, 0.5], ["Ir", "8j", 0.0716, 0.2214, 0.5], ["B", "4g", 0.3791, 0.8791, 0]]}}, "notes_on_the_results": {"notes": ["The formation energy is relative to hcp Mg, bcc W, fcc Ir and α-rhombohedral B.", "No lower state came from starting with parallel or opposed spins.", "Its electrons could fill whole bands, but these overlap the next by at least 1.69 eV."]}, "run_times": {"relaxation_and_ground_state": ["The learned potential PET-MAD, first guess at the structure, which DFT may not use (20 atoms): 10 s on 4 vCPUs (Intel Xeon).", "Our DFT code, r²SCAN single point, 7 runs (20 atoms): from 12 s (144 k-points, light settings) to 55 s (126 k-points, spin-polarised, light settings) on 4 vCPUs (Intel Xeon), summing to 3.7 min.", "Our DFT code, r²SCAN single point, 5 runs: from 15 s (20 atoms, 126 k-points, spin-polarised, light settings) to 37 s (40 atoms, 64 k-points, spin-polarised, light settings) on 16 vCPUs (Intel Xeon), summing to 2.1 min.", "Our DFT code, r²SCAN relaxation, 2 runs (20 atoms): 18 s (144 k-points, 5 steps) and 21 s (324 k-points, 3 steps) on 16 vCPUs (Intel Xeon).", "Our DFT code, r²SCAN single point with band energies (20 atoms, 162 k-points, bands at 114 k-points): 23 s on 16 vCPUs (Intel Xeon).", "Our DFT code, r²SCAN single point with density of states (20 atoms, 90 k-points, 720-point k-mesh for the density of states): 16 s on 16 vCPUs (Intel Xeon).", "Our DFT code, r²SCAN+SOC single point with density of states (20 atoms, 90 k-points, 720-point k-mesh for the density of states): 62 s on 16 vCPUs (Intel Xeon).", "Together these used 87 vCPU-minutes."]}}